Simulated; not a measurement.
{"formula": "CrZn8", "space_group": "I4/mmm", "property": "optical response and colour of a metal", "method": {"name": "r²SCAN", "program": "dft", "known_error": "In our tests on 21 metals, its reflectance near 633 nm missed the measured one by 4 percentage points in the median, but by 19 to 28 in copper, TiN and AuAl₂, and in an earlier test by 38 in VN."}, "notes": ["The spectrum is that of independent particles, without local fields or spin–orbit coupling. The free electrons' damping isn't calculated, but taken as 0.1 eV. The transitions between bands are smeared by 0.1 eV, and their lifetimes, which would smooth peaks and dips, are left out.", "A reflectance is a flat surface's at normal incidence, and the colour is that of its mirror reflection in daylight. They and ε are means over polarisations. The film is free-standing and has that mean ε, and the sunlight is AM1.5G. The sphere is far smaller than the wavelength, and a value for a range is a mean over photon energy. The dip is the lowest clear local minimum from 390 to 750 nm, and its place is only rough.", "These are the figures of the magnetic order that is given, and can change much with that order. The plasma energy and colour can be far off if the moments are false.", "The lowest plasmon is taken as the first energy at which ε₁ rises through zero with an ε₂ under 2, or under 5 if that zero is sharp. The strongest peak of energy loss can lie far higher. Over 8 eV ε₁ often grazes zero, so the plasmon can be many eV wide, and another zero could have counted. Its energy hasn't been tested against measurement.", "The remaining notes are on the crystal's structure and ground state.", "r²SCAN puts the magnetic metals Cr, Fe and Co too low in energy beside many of their compounds, so one that has been made can seem unstable, most of all where that element is among its competing phases.", "r²SCAN can give a metal moments that are too large, or that the real one lacks, and can choose the wrong order."], "structure": {"cell": {"a": 8.143, "c": 3.841}, "sites": [["Cr", "2a", 0, 0, 0], ["Zn", "8h", 0.3315, 0.3315, 0], ["Zn", "8i", 0.3354, 0, 0]], "relaxed_in": "r²SCAN", "starting_structure": "a calculated one from the Alexandria database"}, "values": {"unscreened_plasma_energy_of_free_electrons_eV": 6.96, "least_unscreened_plasma_energy_over_polarisations_eV": 6.51, "polarisation_of_plasmon_and_onset": "along c", "lowest_plasmon_eV": 13.05, "interband_onset_eV": null, "reflectance_percent": {"450 nm": 67, "550 nm": 72, "633 nm": 72, "650 nm": 73}, "permittivity_at_633_nm": {"ε1": -18, "ε2": 26}, "dip_in_reflectance": {"wavelength_nm": 410, "reflectance_percent": 60}, "interband_ε2": {"0.5 eV": 55, "0.75 eV": 53, "1 eV": 60, "1.25 eV": 53, "1.5 eV": 42, "2 eV": 25, "3 eV": 15, "5 eV": 4.5}, "plasmonic_quality_−ε1/ε2_at_633_nm": 0.69, "colour_CIELAB": {"L*": 88, "a*": -1, "b*": 4, "C*": 4}, "sunlight_absorbed_by_an_opaque_piece_percent": 26, "daylight_through_a_10_nm_film_percent": 16, "width_of_hyperbolic_range_eV": 0.0, "absorption_of_a_small_sphere_in_water_um2_per_um3": {"400 to 700 nm": 12, "700 to 1350 nm": 2.5}, "mean_interband_ε2_from_800_to_2500_nm": 53}, "ground_state": {"method": "r²SCAN", "program": "dft", "energy_above_hull_meV_per_atom": 46, "magnetic_order": "ferromagnetic"}, "notes_on_the_results": {"notes": ["The free electrons' plasma energy is 6.96 eV (6.5 across c and 7.8 along c). The plasmon is given for light polarised along c, where the crystal conducts best. With the transitions between bands, the lowest plasmon lies at 13.05 eV, where that polarisation's ε₁ rises through zero and ε₂, with the free electrons' part, is 0.77.", "For light polarised along c, the ε₂ of the transitions between bands is already over 1 at 0.3 eV, the lowest energy that is looked at, so no onset is given. A clear window, in which it stays under 1 just above the plasmon, is looked for only where the plasmon lies under 5 eV.", "The absorption of a small sphere of it in water has no strong, clear peak between 0.5 and 5 eV, but rises to 69 μm² per μm³ by 5 eV. The sphere's plasmon needs ε₁ near −3.5 and a small ε₂."]}, "run_times": {"this_property": ["r²SCAN single point with independent-particle optics (9 atoms, 648 k-points, 45 empty bands, k·p interpolation between the k-points, spin-polarised): 14 min on 4 vCPUs (AMD EPYC)."]}}